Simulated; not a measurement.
{"formula": "GaMoSbO6", "space_group": "P4_2nm", "property": "altermagnetism and spin splitting", "method": {"name": "r²SCAN", "program": "dft", "known_error": "Its classing of a given order agreed with a second analysis for all 137 antiferromagnets in our tests, so it is as sure as the calculated order and structure."}, "notes": ["These values belong to the calculated collinear order, which may well not be the real one, and another order would have others.", "In the calculated order, spins are opposed in half of the Mo–Mo pairs at 4.62 Å and in half at 5.68 Å. The real crystal's pattern can be another.", "The values leave out spin–orbit coupling.", "The remaining notes are on the crystal's structure and ground state.", "r²SCAN can choose the wrong magnetic order, or give one to a crystal that really has none."], "caution": "The crystal's structure or ground state is in some doubt; see the notes after the results.", "structure": {"cell": {"a": 4.621, "c": 9.297}, "sites": [["Ga", "2a", 0, 0, 0], ["Mo", "2a", 0, 0, 0.3324], ["Sb", "2a", 0, 0, 0.6658], ["O", "4c", 0.194, 0.194, 0.8331], ["O", "4c", 0.1958, 0.1958, 0.1629], ["O", "4c", 0.1976, 0.1976, 0.5016]], "relaxed_in": "r²SCAN", "starting_structure": "a calculated one from the Alexandria database"}, "values": {"is_altermagnet": false, "largest_spin_moment_within_a_sphere_μB": 1.05, "best_other_order_less_best_altermagnet_meV_per_magnetic_atom": -9.5}, "ground_state": {"method": "r²SCAN", "program": "dft", "energy_above_hull_meV_per_atom": 60, "magnetic_order": "antiferromagnetic"}, "notes_on_the_results": {"notes": ["It isn't an altermagnet, since a translation takes one spin's atoms to the other's, which makes the two spins' bands the same at every k-point. Of the orders that were searched, the best altermagnet lies 9.5 meV per Mo higher.", "The remaining notes are on the crystal's structure and ground state.", "In its magnetic order, a distortion strains the crystal by up to 0.6% and shifts atoms by up to 0.02 Å, which is averaged out in the structure that is given.", "Without a U, the gap in r²SCAN of a compound with moments on an open d shell can be several times too narrow."]}}